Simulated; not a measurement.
{"formula": "VRu6Si5", "space_group": "Cmmm", "property": "orbital make-up of the electronic states", "method": {"name": "r²SCAN, with Löwdin's projections of the states", "program": "our DFT code", "known_error": "In our tests on 61 crystals, our DFT code and VASP agreed within 0.05 eV on a centre and 1 point on a share nine times in ten, but another choice of orbitals often changes a share by 10 to 60% of itself, and typically moves a centre by 0.1 eV, or by 0.3 for an early metal's d and 0.7 for a metal's p."}, "notes": ["Our DFT code projects the states on free atoms' orbitals, made orthogonal by Löwdin's method, and our own script averages over energy, so counts and shares are approximate.", "The remaining notes are on the crystal's structure and ground state.", "r²SCAN can give a metal moments that are too large, or that the real one lacks, and can choose the wrong order."], "caution": "The crystal's structure or ground state is in some doubt; see the notes after the results.", "values": {"filled_shells": null, "shares_at_the_fermi_level_percent": null}, "structure": {"cell": {"a": 4.128, "b": 12.449, "c": 5.848}, "sites": [["V", "2a", 0, 0, 0], ["Ru", "4l", 0, 0.5, 0.2573], ["Ru", "8n", 0, 0.169, 0.253], ["Si", "2d", 0, 0, 0.5], ["Si", "4i", 0, 0.3369, 0], ["Si", "4j", 0, 0.333, 0.5]], "relaxed_in": "r²SCAN", "starting_structure": "a calculated one from the Alexandria database"}, "ground_state": {"method": "r²SCAN", "program": "our DFT code", "energy_above_hull_meV_per_atom": 22, "magnetic_order": "antiferromagnetic"}, "notes_on_the_results": {"notes": ["A run for this analysis departs from the ground state's: a moment differs by 2.00 μB. So one of the two isn't converged, or they are in different states. For that reason its figures, which follow, don't count as the crystal's values. Filled states per atom, of the shells that this analysis covers, with their centre, and in brackets their mean energies around the 10% and the 90% mark: V 3d, 3.8 electrons at −2.77 eV (−5.85 to −0.33); Ru 4d, 7.5 electrons at −3.69 eV (−7.01 to −1.61); Si 3p, 2.6 electrons at −5.58 eV (−8.96 to −2.40). Energies are from the Fermi level, and states are counted down to −12 eV, or −17 for V 3d and Si 3p. A shell may have gaps between its marks, and a little weight in a distant band can pull either one far out.", "A run for this analysis departs from the ground state's: a moment differs by 2.00 μB. So one of the two isn't converged, or they are in different states. For that reason its figures, which follow, don't count as the crystal's values. States at the Fermi level, per eV and per atom of each element: V 3d 0.333, Ru 4d 0.077 and Si 3p 0.035. So the states there are 25% V 3d, 35% Ru 4d, 13% Si 3p and 26% in other orbitals. All the states, of both spins, per eV and atom: 0.110 at the Fermi level. Below it they average 0.205 over 0.3 eV and 0.323 over 1.5 eV, and above it 0.250 and 0.749. Within 1.5 eV of the Fermi level, and averaged over about 0.1 eV, that density is highest (1.30) at +1.10 eV. It is lowest (0.11) at the Fermi level.", "The remaining notes are on the crystal's structure and ground state.", "In its magnetic order, a distortion shifts atoms by up to 0.01 Å, which is averaged out in the structure that is given."]}, "run_times": {"this_property": ["Our DFT code, r²SCAN single point with density of states, with its SCF unconverged (24 atoms, 6×6×6 k-mesh, 1,100-point k-mesh for the density of states, spin-polarised): 4.8 min on 16 vCPUs (AMD EPYC).", "Our DFT code, r²SCAN single point with density of states, 2 runs (24 atoms, 1,100-point k-mesh for the density of states, spin-polarised): 9.4 min (6×6×6 k-mesh) and 25 min (576 k-points) on 32 vCPUs.", "Together these used 19 vCPU-hours."]}}